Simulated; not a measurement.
{"formula": "Ba2Eu2Cu2Ti2O11", "space_group": "P4/mmm", "property": "magnetic ground state among collinear orders", "method": {"name": "r²SCAN", "program": "dft", "known_error": "On compounds whose moments are Eu's in our tests, it told rightly whether a magnet has a net moment or is an antiferromagnet in 40 of 65, gave a net moment to 25 of the 51 antiferromagnets, and gave moments to all 6 that have no magnetic order. Its competing phases and elements may have used one too. Put on one zero, their energies agreed within 0.13 meV per atom in nine of ten, but about one magnetic run in fifty ended in another state."}, "notes": ["The moments are spins alone, and a site's is that within a sphere whose radius is about 0.4 of its atom's shortest bond.", "A label such as Eu1 counts that element's sites, in the structure's order.", "r²SCAN can make the volume of a compound of divalent Eu 5% too small. It also binds trivalent Eu too weakly, by about 0.6 eV for each Eu atom beyond its usual error, in our test against measurement. r²SCAN binds monovalent Cu in oxides too weakly against divalent Cu and the metal, by about 0.1 eV for each Cu atom in our test against measurement. So it makes Cu₂O unstable against CuO and Cu, though the real one is stable.", "r²SCAN can give a metal moments that are too large, or that the real one lacks, and can choose the wrong order."], "caution": "Some of these results are doubtful; see the notes after them.", "values": {"magnetic_order": "antiferromagnetic", "kind_of_order_is_decided_in_this_method": true, "net_moment_μB_per_formula_unit": 0.0, "site_moments_μB": {"Eu1": [6.24, -6.24], "Eu2": [6.03, -6.03], "Cu": [0.43, -0.43]}, "list_of_orders": [{"order": "the ground state's order (spins opposed in all of the Cu–Cu pairs at 3.38 Å, all at 3.89 Å and all of the Eu1–Eu1 pairs at 3.89 Å)", "energy_meV_per_magnetic_atom": -34}, {"order": "spins opposed in none of the Cu–Cu pairs at 3.38 Å, all at 3.89 Å and all of the Eu1–Eu1 pairs at 3.89 Å", "energy_meV_per_magnetic_atom": -30}, {"order": "parallel spins (0.1 μB on Cu)", "energy_meV_per_magnetic_atom": 0}]}, "structure": {"cell": {"a": 3.893, "c": 15.688}, "sites": [["Ba", "2g", 0, 0, 0.264], ["Eu", "1a", 0, 0, 0], ["Eu", "1b", 0, 0, 0.5], ["Cu", "2h", 0.5, 0.5, 0.3928], ["Ti", "2h", 0.5, 0.5, 0.1257], ["O", "1c", 0.5, 0.5, 0], ["O", "2h", 0.5, 0.5, 0.245], ["O", "4i", 0, 0.5, 0.115], ["O", "4i", 0, 0.5, 0.4058]], "relaxed_in": "r²SCAN", "starting_structure": "a calculated one from the Materials Project"}, "ground_state": {"method": "r²SCAN", "program": "dft", "energy_above_hull_meV_per_atom": 10}, "notes_on_the_results": {"notes": ["By their coarse meshes of k-points, the list's energies can be several meV off.", "Its Eu has a moment of about 6 μB, which marks it as trivalent, or nearly so. The real trivalent ion has no moment in its ground state, since its orbital moment, which is left out here, cancels its spin. r²SCAN also puts its one empty majority-spin 4f level at or just above the Fermi level, which closes any real gap or makes it far too narrow.", "Spins are opposed in all of the Eu1–Eu1 pairs at 3.89 Å and in all of the Eu2–Eu2 pairs at 3.89 Å. The spins form alternating (110) layers, 2.8 Å apart. The pairs of Cu spins that O bridges at over 140° are Cu–O–Cu at 3.89 Å (168°), all opposed.", "This is the lowest state found from 18 collinear starts. The list's distances and energies, per Eu, are from rougher runs with fewer k-points, on the structure relaxed from parallel spins. With the two compared states relaxed and with the full k-points, this state lies 38 meV per Eu below parallel spins. The list leaves out further states, from +0.1 up.", "r²SCAN puts europium's filled 4f states too high, which often closes a gap. In that functional the crystal's electrons nearly fill whole bands, so the real one may well be a semiconductor."]}}